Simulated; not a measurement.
{"material": "amorphous Nb₀.₉Si₀.₁O₂.₄₅ on GaN", "family": "amorphous insulators on GaN and silicon carbide", "design": {"channel": "GaN", "host": "Nb", "guest": "Si", "share": 0.1, "nitrogen": 0}, "what": "one periodic stack of amorphous Nb₀.₉Si₀.₁O₂.₄₅ and GaN(0001), with two interfaces", "formula": "Ga120Nb28H18N120O85Si3", "method": "Quenched from the melt with the learned potential PET-MAD, and partly relaxed in r²SCAN with the channel's inner planes held. The barriers use this stack's line-up, HSE06 edges for the channel, and dielectric-dependent PBE0 edges for the vibrating glass. The channel is two mirrored halves, whose backs are capped with hydrogen and face each other across a gap.", "check_against_measurements": {"summary": "Barriers for holes were compared with 18 photoemission values from three groups, mostly of simple oxides on GaN. A change of insulator within one group's values was 0.63 eV off, against 1.03 eV for predicting no change, but among the metal oxides alone it was hardly better than predicting no change. Barriers for electrons failed the same check (1.6 eV off, no better than no change), and oxynitrides, the interface's own dipole and the other properties are unchecked.", "properties": {"barrier for holes": {"bar": "missed, with an error in a change of 0.63 eV, where 0.5 was allowed and predicting no change gives 1.03", "least_change_taken_as_resolved": "0.65 eV"}}, "failed": {"barrier for electrons": "an error in a change of 1.63 eV, against a bar of 0.50 and 1.60 for predicting no change"}}, "known_limit": "Against 12 measured cases on GaN and SiC, ten of this method's conduction edges were within about 0.8 eV, as often high as low. MgO's was about 3 eV too low, and that of an oxide of Al and Ti 1.5 eV too high. So a change in the barrier for electrons between insulators was no better than predicting none.", "caveats": ["By our own rule, a cell is partly crystallised if its cations' strongest Bragg peak is over half a perfect crystal's. Glassy ones have 0.15 to 0.4 of it, and some lie between.", "The hybrid's gaps of these glasses can miss those of real films by about 2 eV either way. Silica's is 9.9 eV against a measured 8.9 (Afanas'ev and Stesmans, 2000), and MgO's barriers on GaN are 2.3 eV for holes and 0.1 for electrons, against a measured 1.2 and 2.8 (Supardan and colleagues, 2019)."], "quench_ps": 13.8, "partly_crystallised": false, "strongest_bragg_peak_of_the_cations": 0.296, "barriers_ev": {"electrons": 0.936, "holes": 1.129}, "r2scan_gap_at_one_k_point_ev": 2.421, "largest_force_left_ev_angstrom": 0.127, "structure_from_learned_potential": {"lattice_angstrom": [[9.567, 5.524, 0.0], [-9.567, 5.524, 0.0], [0.0, 0.0, 53.088]], "sites_fractional": [["Ga", 0.9997, 0.502, 0.528], ["Ga", 0.1616, 0.8324, 0.5287], ["Ga", 0.9998, 0.9994, 0.5262], ["Ga", 0.1676, 0.3387, 0.5268], ["Ga", 0.3326, 0.6742, 0.5274], ["Ga", 0.3304, 0.1686, 0.5291], ["Ga", 0.4996, 0.5006, 0.5273], ["Ga", 0.6623, 0.828, 0.5303], ["Ga", 0.4962, 0.0008, 0.5282], ["Ga", 0.6667, 0.3334, 0.5267], ["Ga", 0.8329, 0.6642, 0.5287], ["Ga", 0.8357, 0.1656, 0.5313], ["N", 0.1638, 0.6685, 0.5154], ["N", 0.328, 0.0015, 0.5166], ["N", 0.1669, 0.1711, 0.5161], ["N", 0.3364, 0.5069, 0.5159], ["N", 0.5029, 0.8371, 0.5165], ["N", 0.4977, 0.3322, 0.5159], ["N", 0.668, 0.6667, 0.5167], ["N", 0.8288, 0.997, 0.5179], ["N", 0.6688, 0.1652, 0.5176], ["N", 0.8329, 0.4988, 0.5159], ["N", 0.9962, 0.8304, 0.5157], ["N", 0.9957, 0.3321, 0.5167], ["Ga", 0.1662, 0.6671, 0.4793], ["Ga", 0.3322, 0.0001, 0.4798], ["Ga", 0.1676, 0.1676, 0.4793], ["Ga", 0.3341, 0.5014, 0.4793], ["Ga", 0.5008, 0.8338, 0.4797], ["Ga", 0.4992, 0.3329, 0.4793], ["Ga", 0.6675, 0.6672, 0.4798], ["Ga", 0.8318, 0.9995, 0.4803], ["Ga", 0.6676, 0.166, 0.4801], ["Ga", 0.8338, 0.5004, 0.4794], ["Ga", 0.9997, 0.8322, 0.4793], ["Ga", 0.9985, 0.3328, 0.4798], ["N", 0.0, 0.5, 0.4675], ["N", 0.1667, 0.8333, 0.4675], ["N", 0.0, 0.0, 0.4675], ["N", 0.1667, 0.3333, 0.4675], ["N", 0.3333, 0.6667, 0.4675], ["N", 0.3333, 0.1667, 0.4675], ["N", 0.5, 0.5, 0.4675], ["N", 0.6667, 0.8333, 0.4675], ["N", 0.5, 0.0, 0.4675], ["N", 0.6667, 0.3333, 0.4675], ["N", 0.8333, 0.6667, 0.4675], ["N", 0.8333, 0.1667, 0.4675], ["Ga", 0.0, 0.5, 0.4307], ["Ga", 0.1667, 0.8333, 0.4307], ["Ga", 0.0, 0.0, 0.4307], ["Ga", 0.1667, 0.3333, 0.4307], ["Ga", 0.3333, 0.6667, 0.4307], ["Ga", 0.3333, 0.1667, 0.4307], ["Ga", 0.5, 0.5, 0.4307], ["Ga", 0.6667, 0.8333, 0.4307], ["Ga", 0.5, 0.0, 0.4307], ["Ga", 0.6667, 0.3333, 0.4307], ["Ga", 0.8333, 0.6667, 0.4307], ["Ga", 0.8333, 0.1667, 0.4307], ["N", 0.1667, 0.6667, 0.4186], ["N", 0.3333, 1.0, 0.4186], ["N", 0.1667, 0.1667, 0.4186], ["N", 0.3333, 0.5, 0.4186], ["N", 0.5, 0.8333, 0.4186], ["N", 0.5, 0.3333, 0.4186], ["N", 0.6667, 0.6667, 0.4186], ["N", 0.8333, 1.0, 0.4186], ["N", 0.6667, 0.1667, 0.4186], ["N", 0.8333, 0.5, 0.4186], ["N", 0.0, 0.8333, 0.4186], ["N", 1.0, 0.3333, 0.4186], ["Ga", 0.1667, 0.6667, 0.3817], ["Ga", 0.3333, 1.0, 0.3817], ["Ga", 0.1667, 0.1667, 0.3817], ["Ga", 0.3333, 0.5, 0.3817], ["Ga", 0.5, 0.8333, 0.3817], ["Ga", 0.5, 0.3333, 0.3817], ["Ga", 0.6667, 0.6667, 0.3817], ["Ga", 0.8333, 1.0, 0.3817], ["Ga", 0.6667, 0.1667, 0.3817], ["Ga", 0.8333, 0.5, 0.3817], ["Ga", 0.0, 0.8333, 0.3817], ["Ga", 1.0, 0.3333, 0.3817], ["N", 0.0, 0.5, 0.3697], ["N", 0.1667, 0.8333, 0.3697], ["N", 0.0, 0.0, 0.3697], ["N", 0.1667, 0.3333, 0.3697], ["N", 0.3333, 0.6667, 0.3697], ["N", 0.3333, 0.1667, 0.3697], ["N", 0.5, 0.5, 0.3697], ["N", 0.6667, 0.8333, 0.3697], ["N", 0.5, 0.0, 0.3697], ["N", 0.6667, 0.3333, 0.3697], ["N", 0.8333, 0.6667, 0.3697], ["N", 0.8333, 0.1667, 0.3697], ["Ga", 0.0, 0.5, 0.3328], ["Ga", 0.1667, 0.8333, 0.3328], ["Ga", 0.0, 0.0, 0.3328], ["Ga", 0.1667, 0.3333, 0.3328], ["Ga", 0.3333, 0.6667, 0.3328], ["Ga", 0.3333, 0.1667, 0.3328], ["Ga", 0.5, 0.5, 0.3328], ["Ga", 0.6667, 0.8333, 0.3328], ["Ga", 0.5, 0.0, 0.3328], ["Ga", 0.6667, 0.3333, 0.3328], ["Ga", 0.8333, 0.6667, 0.3328], ["Ga", 0.8333, 0.1667, 0.3328], ["N", 0.1667, 0.6667, 0.3208], ["N", 0.3333, 1.0, 0.3208], ["N", 0.1667, 0.1667, 0.3208], ["N", 0.3333, 0.5, 0.3208], ["N", 0.5, 0.8333, 0.3208], ["N", 0.5, 0.3333, 0.3208], ["N", 0.6667, 0.6667, 0.3208], ["N", 0.8333, 1.0, 0.3208], ["N", 0.6667, 0.1667, 0.3208], ["N", 0.8333, 0.5, 0.3208], ["N", 0.0, 0.8333, 0.3208], ["N", 1.0, 0.3333, 0.3208], ["H", 0.3333, 1.0, 0.3016], ["H", 0.1667, 0.1667, 0.3016], ["H", 0.3333, 0.5, 0.3016], ["H", 0.5, 0.8333, 0.3016], ["H", 0.6667, 0.6667, 0.3016], ["H", 0.6667, 0.1667, 0.3016], ["H", 0.8333, 0.5, 0.3016], ["H", 0.0, 0.8333, 0.3016], ["H", 1.0, 0.3333, 0.3016], ["Ga", 0.9978, 0.5038, 0.9986], ["Ga", 0.1681, 0.8435, 0.9998], ["Ga", 0.0011, 0.0051, 0.0002], ["Ga", 0.1651, 0.3352, 0.0001], ["Ga", 0.3324, 0.6667, 0.002], ["Ga", 0.3345, 0.1719, 0.0013], ["Ga", 0.498, 0.5025, 0.0008], ["Ga", 0.6702, 0.8357, 0.0013], ["Ga", 0.5009, 0.003, 0.0022], ["Ga", 0.668, 0.3317, 0.999], ["Ga", 0.8301, 0.6672, 0.0001], ["Ga", 0.8328, 0.1687, 0.0008], ["N", 0.1645, 0.6725, 0.0112], ["N", 0.3351, 0.0049, 0.0131], ["N", 0.1664, 0.171, 0.013], ["N", 0.331, 0.4984, 0.0129], ["N", 0.5005, 0.8332, 0.0121], ["N", 0.5057, 0.3386, 0.0115], ["N", 0.6653, 0.6665, 0.0132], ["N", 0.8347, 0.004, 0.0126], ["N", 0.669, 0.1707, 0.0134], ["N", 0.8322, 0.5005, 0.0113], ["N", 0.9962, 0.8348, 0.0116], ["N", 0.9988, 0.3382, 0.0118], ["Ga", 0.1654, 0.6674, 0.0485], ["Ga", 0.3333, 0.0005, 0.0493], ["Ga", 0.1665, 0.1674, 0.0492], ["Ga", 0.3329, 0.4989, 0.0493], ["Ga", 0.5005, 0.8333, 0.0491], ["Ga", 0.5016, 0.3342, 0.0486], ["Ga", 0.6667, 0.6664, 0.0493], ["Ga", 0.834, 0.0008, 0.0491], ["Ga", 0.6676, 0.168, 0.0494], ["Ga", 0.8332, 0.4996, 0.0484], ["Ga", 0.9993, 0.8335, 0.0486], ["Ga", 0.9999, 0.3343, 0.0486], ["N", 0.0, 0.5, 0.061], ["N", 0.1667, 0.8333, 0.061], ["N", 0.0, 0.0, 0.061], ["N", 0.1667, 0.3333, 0.061], ["N", 0.3333, 0.6667, 0.061], ["N", 0.3333, 0.1667, 0.061], ["N", 0.5, 0.5, 0.061], ["N", 0.6667, 0.8333, 0.061], ["N", 0.5, 0.0, 0.061], ["N", 0.6667, 0.3333, 0.061], ["N", 0.8333, 0.6667, 0.061], ["N", 0.8333, 0.1667, 0.061], ["Ga", 0.0, 0.5, 0.0978], ["Ga", 0.1667, 0.8333, 0.0978], ["Ga", 0.0, 0.0, 0.0978], ["Ga", 0.1667, 0.3333, 0.0978], ["Ga", 0.3333, 0.6667, 0.0978], ["Ga", 0.3333, 0.1667, 0.0978], ["Ga", 0.5, 0.5, 0.0978], ["Ga", 0.6667, 0.8333, 0.0978], ["Ga", 0.5, 0.0, 0.0978], ["Ga", 0.6667, 0.3333, 0.0978], ["Ga", 0.8333, 0.6667, 0.0978], ["Ga", 0.8333, 0.1667, 0.0978], ["N", 0.1667, 0.6667, 0.1099], ["N", 0.3333, 1.0, 0.1099], ["N", 0.1667, 0.1667, 0.1099], ["N", 0.3333, 0.5, 0.1099], ["N", 0.5, 0.8333, 0.1099], ["N", 0.5, 0.3333, 0.1099], ["N", 0.6667, 0.6667, 0.1099], ["N", 0.8333, 1.0, 0.1099], ["N", 0.6667, 0.1667, 0.1099], ["N", 0.8333, 0.5, 0.1099], ["N", 0.0, 0.8333, 0.1099], ["N", 1.0, 0.3333, 0.1099], ["Ga", 0.1667, 0.6667, 0.1468], ["Ga", 0.3333, 1.0, 0.1468], ["Ga", 0.1667, 0.1667, 0.1468], ["Ga", 0.3333, 0.5, 0.1468], ["Ga", 0.5, 0.8333, 0.1468], ["Ga", 0.5, 0.3333, 0.1468], ["Ga", 0.6667, 0.6667, 0.1468], ["Ga", 0.8333, 1.0, 0.1468], ["Ga", 0.6667, 0.1667, 0.1468], ["Ga", 0.8333, 0.5, 0.1468], ["Ga", 0.0, 0.8333, 0.1468], ["Ga", 1.0, 0.3333, 0.1468], ["N", 0.0, 0.5, 0.1588], ["N", 0.1667, 0.8333, 0.1588], ["N", 0.0, 0.0, 0.1588], ["N", 0.1667, 0.3333, 0.1588], ["N", 0.3333, 0.6667, 0.1588], ["N", 0.3333, 0.1667, 0.1588], ["N", 0.5, 0.5, 0.1588], ["N", 0.6667, 0.8333, 0.1588], ["N", 0.5, 0.0, 0.1588], ["N", 0.6667, 0.3333, 0.1588], ["N", 0.8333, 0.6667, 0.1588], ["N", 0.8333, 0.1667, 0.1588], ["Ga", 0.0, 0.5, 0.1957], ["Ga", 0.1667, 0.8333, 0.1957], ["Ga", 0.0, 0.0, 0.1957], ["Ga", 0.1667, 0.3333, 0.1957], ["Ga", 0.3333, 0.6667, 0.1957], ["Ga", 0.3333, 0.1667, 0.1957], ["Ga", 0.5, 0.5, 0.1957], ["Ga", 0.6667, 0.8333, 0.1957], ["Ga", 0.5, 0.0, 0.1957], ["Ga", 0.6667, 0.3333, 0.1957], ["Ga", 0.8333, 0.6667, 0.1957], ["Ga", 0.8333, 0.1667, 0.1957], ["N", 0.1667, 0.6667, 0.2077], ["N", 0.3333, 1.0, 0.2077], ["N", 0.1667, 0.1667, 0.2077], ["N", 0.3333, 0.5, 0.2077], ["N", 0.5, 0.8333, 0.2077], ["N", 0.5, 0.3333, 0.2077], ["N", 0.6667, 0.6667, 0.2077], ["N", 0.8333, 1.0, 0.2077], ["N", 0.6667, 0.1667, 0.2077], ["N", 0.8333, 0.5, 0.2077], ["N", 0.0, 0.8333, 0.2077], ["N", 1.0, 0.3333, 0.2077], ["H", 0.3333, 1.0, 0.227], ["H", 0.1667, 0.1667, 0.227], ["H", 0.3333, 0.5, 0.227], ["H", 0.5, 0.8333, 0.227], ["H", 0.6667, 0.6667, 0.227], ["H", 0.6667, 0.1667, 0.227], ["H", 0.8333, 0.5, 0.227], ["H", 0.0, 0.8333, 0.227], ["H", 1.0, 0.3333, 0.227], ["Nb", 0.1616, 0.5209, 0.9464], ["Si", 0.2205, 0.5474, 0.8865], ["O", 0.8581, 0.0284, 0.924], ["Nb", 0.5486, 0.6389, 0.5893], ["O", 0.1377, 0.6335, 0.8852], ["O", 0.2593, 0.5363, 0.916], ["O", 0.1399, 0.2515, 0.7434], ["O", 0.3873, 0.0925, 0.9279], ["O", 0.0314, 0.0008, 0.5597], ["O", 0.1446, 0.8283, 0.5639], ["O", 0.0535, 0.3852, 0.6049], ["O", 0.9154, 0.5378, 0.6137], ["O", 0.1286, 0.5273, 0.6534], ["O", 0.508, 0.491, 0.5624], ["O", 0.7029, 0.711, 0.7837], ["O", 0.5475, 0.6344, 0.8294], ["Nb", 0.0077, 0.1729, 0.9418], ["O", 0.628, 0.7776, 0.5647], ["O", 0.3268, 0.2324, 0.7063], ["O", 0.8226, 0.1769, 0.6938], ["Nb", 0.7078, 0.9336, 0.9007], ["O", 0.6245, 0.5234, 0.8736], ["O", 0.2472, 0.084, 0.8287], ["O", 0.3404, 0.3542, 0.8516], ["Si", 0.6667, 0.146, 0.9549], ["O", 0.6147, 0.3568, 0.8322], ["O", 0.787, 0.2559, 0.6127], ["O", 0.1558, 0.2602, 0.8047], ["O", 0.8457, 0.4036, 0.8656], ["O", 0.7985, 0.633, 0.9655], ["Nb", 0.6615, 0.3783, 0.863], ["O", 0.319, 0.4291, 0.6389], ["Nb", 0.1334, 0.7702, 0.9091], ["O", 0.7211, 0.9296, 0.6623], ["Nb", 0.0454, 0.1821, 0.7747], ["O", 0.0043, 0.3323, 0.9247], ["O", 0.3007, 0.624, 0.9683], ["O", 0.8966, 0.8243, 0.8324], ["O", 0.6586, 0.5108, 0.9277], ["O", 0.5787, 0.4892, 0.6058], ["Nb", 0.5136, 0.3255, 0.5806], ["O", 0.6383, 0.0939, 0.9257], ["O", 0.527, 0.2232, 0.6072], ["O", 0.3268, 0.2032, 0.9679], ["O", 0.7763, 0.8797, 0.8729], ["O", 0.42, 0.7431, 0.6543], ["O", 0.5774, 0.0586, 0.647], ["Nb", 0.8233, 0.8506, 0.8004], ["O", 0.1731, 0.6858, 0.5996], ["O", 0.8466, 0.6429, 0.5632], ["O", 0.7058, 0.8197, 0.968], ["O", 0.9377, 0.6389, 0.9176], ["O", 0.6304, 0.7599, 0.9185], ["O", 0.4984, 0.5397, 0.9661], ["Si", 0.8668, 0.9387, 0.8471], ["O", 0.4646, 0.8737, 0.6082], ["O", 0.9654, 0.9842, 0.7785], ["Nb", 0.3189, 0.536, 0.6627], ["O", 0.4584, 0.9903, 0.5619], ["Nb", 0.881, 0.105, 0.6721], ["O", 0.5299, 0.0277, 0.9688], ["O", 0.2718, 0.9888, 0.6014], ["O", 0.8092, 0.3651, 0.6559], ["O", 0.0117, 0.0831, 0.8528], ["O", 0.1991, 0.7199, 0.9354], ["O", 0.0192, 0.5277, 0.5631], ["O", 0.5061, 0.5755, 0.6724], ["O", 0.8614, 0.1596, 0.5664], ["O", 0.0274, 0.0519, 0.9663], ["O", 0.3021, 0.9131, 0.8904], ["O", 0.1784, 0.3911, 0.5599], ["O", 0.7498, 0.9949, 0.612], ["Nb", 0.6401, 0.2396, 0.6366], ["O", 0.2313, 0.4277, 0.6927], ["Nb", 0.1881, 0.1951, 0.8356], ["O", 0.6537, 0.3357, 0.5616], ["O", 0.0373, 0.1083, 0.6892], ["Nb", 0.9153, 0.3247, 0.8902], ["Nb", 0.1816, 0.5228, 0.5813], ["O", 0.8145, 0.1575, 0.9654], ["Nb", 0.9665, 0.424, 0.6356], ["O", 0.5629, 0.3453, 0.6508], ["Nb", 0.3338, 0.8713, 0.5859], ["Nb", 0.1855, 0.2547, 0.7082], ["Nb", 0.2184, 0.0574, 0.9455], ["Nb", 0.5761, 0.8775, 0.6378], ["O", 0.5388, 0.2023, 0.8795], ["O", 0.9488, 0.2287, 0.6437], ["O", 0.0474, 0.1127, 0.6051], ["Nb", 0.1078, 0.998, 0.5899], ["O", 0.9855, 0.8214, 0.6028], ["O", 0.7699, 0.6357, 0.6523], ["O", 0.3642, 0.5733, 0.5956], ["O", 0.546, 0.9272, 0.8897], ["O", 0.1011, 0.391, 0.8769], ["O", 0.7981, 0.3642, 0.9142], ["Nb", 0.6486, 0.6624, 0.9478], ["Nb", 0.9828, 0.6611, 0.5863], ["O", 0.777, 0.9572, 0.824], ["O", 0.69, 0.3068, 0.963], ["Nb", 0.4805, 0.543, 0.8566], ["O", 0.1069, 0.9189, 0.9184], ["O", 0.3115, 0.7013, 0.5612], ["Nb", 0.4747, 0.0508, 0.9014], ["O", 0.9905, 0.5112, 0.9624], ["O", 0.3664, 0.6101, 0.8715], ["O", 0.1311, 0.3478, 0.9656], ["O", 0.603, 0.7164, 0.6229], ["O", 0.1789, 0.9124, 0.9678], ["Nb", 0.8901, 0.1579, 0.6009], ["O", 0.1578, 0.1814, 0.9263], ["Nb", 0.597, 0.535, 0.6458], ["O", 0.9132, 0.2177, 0.7765], ["O", 0.8182, 0.1432, 0.8841], ["O", 0.3408, 0.197, 0.5648], ["Nb", 0.8089, 0.4941, 0.9376]]}, "structure_after_r2scan": {"lattice_angstrom": [[9.567, 5.524, 0.0], [-9.567, 5.524, 0.0], [0.0, 0.0, 53.088]], "sites_fractional": [["Ga", 0.0008, 0.5009, 0.5281], ["Ga", 0.1626, 0.8314, 0.5288], ["Ga", 0.0004, 0.9979, 0.5265], ["Ga", 0.1681, 0.3376, 0.5266], ["Ga", 0.3333, 0.6725, 0.5274], ["Ga", 0.3308, 0.1671, 0.5291], ["Ga", 0.5003, 0.4987, 0.5274], ["Ga", 0.6628, 0.8261, 0.5302], ["Ga", 0.4973, 0.9993, 0.5282], ["Ga", 0.6672, 0.3321, 0.5267], ["Ga", 0.8342, 0.6632, 0.5288], ["Ga", 0.8365, 0.1642, 0.5312], ["N", 0.1648, 0.6677, 0.5154], ["N", 0.3292, 0.0004, 0.5167], ["N", 0.1673, 0.1699, 0.5162], ["N", 0.3374, 0.5058, 0.5159], ["N", 0.5036, 0.8356, 0.5164], ["N", 0.4981, 0.3306, 0.5159], ["N", 0.6689, 0.6649, 0.5167], ["N", 0.8296, 0.9954, 0.5178], ["N", 0.6695, 0.1641, 0.5175], ["N", 0.8337, 0.4978, 0.516], ["N", 0.9974, 0.8294, 0.5157], ["N", 0.9965, 0.3313, 0.5166], ["Ga", 0.1663, 0.6671, 0.4793], ["Ga", 0.3322, 1.0, 0.4799], ["Ga", 0.1676, 0.1674, 0.4794], ["Ga", 0.3344, 0.5014, 0.4793], ["Ga", 0.501, 0.8337, 0.4798], ["Ga", 0.4992, 0.3327, 0.4794], ["Ga", 0.6676, 0.667, 0.4799], ["Ga", 0.8319, 0.9993, 0.4804], ["Ga", 0.6676, 0.1659, 0.4802], ["Ga", 0.8339, 0.5004, 0.4794], ["Ga", 0.9998, 0.832, 0.4794], ["Ga", 0.9986, 0.3328, 0.4798], ["N", 0.0, 0.5, 0.4675], ["N", 0.1667, 0.8333, 0.4675], ["N", 0.0, 0.0, 0.4675], ["N", 0.1667, 0.3333, 0.4675], ["N", 0.3333, 0.6667, 0.4675], ["N", 0.3333, 0.1667, 0.4675], ["N", 0.5, 0.5, 0.4675], ["N", 0.6667, 0.8333, 0.4675], ["N", 0.5, 0.0, 0.4675], ["N", 0.6667, 0.3333, 0.4675], ["N", 0.8333, 0.6667, 0.4675], ["N", 0.8333, 0.1667, 0.4675], ["Ga", 0.0, 0.5, 0.4307], ["Ga", 0.1667, 0.8333, 0.4307], ["Ga", 0.0, 0.0, 0.4307], ["Ga", 0.1667, 0.3333, 0.4307], ["Ga", 0.3333, 0.6667, 0.4307], ["Ga", 0.3333, 0.1667, 0.4307], ["Ga", 0.5, 0.5, 0.4307], ["Ga", 0.6667, 0.8333, 0.4307], ["Ga", 0.5, 0.0, 0.4307], ["Ga", 0.6667, 0.3333, 0.4307], ["Ga", 0.8333, 0.6667, 0.4307], ["Ga", 0.8333, 0.1667, 0.4307], ["N", 0.1667, 0.6667, 0.4186], ["N", 0.3333, 1.0, 0.4186], ["N", 0.1667, 0.1667, 0.4186], ["N", 0.3333, 0.5, 0.4186], ["N", 0.5, 0.8333, 0.4186], ["N", 0.5, 0.3333, 0.4186], ["N", 0.6667, 0.6667, 0.4186], ["N", 0.8333, 1.0, 0.4186], ["N", 0.6667, 0.1667, 0.4186], ["N", 0.8333, 0.5, 0.4186], ["N", 0.0, 0.8333, 0.4186], ["N", 1.0, 0.3333, 0.4186], ["Ga", 0.1667, 0.6667, 0.3817], ["Ga", 0.3333, 1.0, 0.3817], ["Ga", 0.1667, 0.1667, 0.3817], ["Ga", 0.3333, 0.5, 0.3817], ["Ga", 0.5, 0.8333, 0.3817], ["Ga", 0.5, 0.3333, 0.3817], ["Ga", 0.6667, 0.6667, 0.3817], ["Ga", 0.8333, 1.0, 0.3817], ["Ga", 0.6667, 0.1667, 0.3817], ["Ga", 0.8333, 0.5, 0.3817], ["Ga", 0.0, 0.8333, 0.3817], ["Ga", 1.0, 0.3333, 0.3817], ["N", 0.0, 0.5, 0.3697], ["N", 0.1667, 0.8333, 0.3697], ["N", 0.0, 0.0, 0.3697], ["N", 0.1667, 0.3333, 0.3697], ["N", 0.3333, 0.6667, 0.3697], ["N", 0.3333, 0.1667, 0.3697], ["N", 0.5, 0.5, 0.3697], ["N", 0.6667, 0.8333, 0.3697], ["N", 0.5, 0.0, 0.3697], ["N", 0.6667, 0.3333, 0.3697], ["N", 0.8333, 0.6667, 0.3697], ["N", 0.8333, 0.1667, 0.3697], ["Ga", 0.0, 0.5, 0.3328], ["Ga", 0.1667, 0.8333, 0.3328], ["Ga", 0.0, 0.0, 0.3328], ["Ga", 0.1667, 0.3333, 0.3328], ["Ga", 0.3333, 0.6667, 0.3328], ["Ga", 0.3333, 0.1667, 0.3328], ["Ga", 0.5, 0.5, 0.3328], ["Ga", 0.6667, 0.8333, 0.3328], ["Ga", 0.5, 0.0, 0.3328], ["Ga", 0.6667, 0.3333, 0.3328], ["Ga", 0.8333, 0.6667, 0.3328], ["Ga", 0.8333, 0.1667, 0.3328], ["N", 0.1667, 0.6667, 0.3208], ["N", 0.3333, 1.0, 0.3208], ["N", 0.1667, 0.1667, 0.3208], ["N", 0.3333, 0.5, 0.3208], ["N", 0.5, 0.8333, 0.3208], ["N", 0.5, 0.3333, 0.3208], ["N", 0.6667, 0.6667, 0.3208], ["N", 0.8333, 1.0, 0.3208], ["N", 0.6667, 0.1667, 0.3208], ["N", 0.8333, 0.5, 0.3208], ["N", 0.0, 0.8333, 0.3208], ["N", 1.0, 0.3333, 0.3208], ["H", 0.3333, 1.0, 0.3016], ["H", 0.1667, 0.1667, 0.3016], ["H", 0.3333, 0.5, 0.3016], ["H", 0.5, 0.8333, 0.3016], ["H", 0.6667, 0.6667, 0.3016], ["H", 0.6667, 0.1667, 0.3016], ["H", 0.8333, 0.5, 0.3016], ["H", 0.0, 0.8333, 0.3016], ["H", 1.0, 0.3333, 0.3016], ["Ga", 0.999, 0.5014, 0.9981], ["Ga", 0.1695, 0.8419, 0.9992], ["Ga", 0.0017, 0.0026, 0.0006], ["Ga", 0.1655, 0.3326, 0.0], ["Ga", 0.3323, 0.6639, 0.0014], ["Ga", 0.3351, 0.1699, 0.0009], ["Ga", 0.4987, 0.5004, 0.0005], ["Ga", 0.6696, 0.8331, 0.0004], ["Ga", 0.5013, 0.0011, 0.0018], ["Ga", 0.669, 0.33, 0.9991], ["Ga", 0.8317, 0.6656, 0.9999], ["Ga", 0.8336, 0.1664, 0.0006], ["N", 0.1651, 0.6704, 0.0108], ["N", 0.3357, 0.0033, 0.0129], ["N", 0.1674, 0.1692, 0.0129], ["N", 0.3318, 0.4965, 0.0128], ["N", 0.5003, 0.8308, 0.0118], ["N", 0.506, 0.3364, 0.0114], ["N", 0.6667, 0.6651, 0.0129], ["N", 0.8341, 0.0008, 0.0124], ["N", 0.6699, 0.1687, 0.0133], ["N", 0.8338, 0.4992, 0.0111], ["N", 0.998, 0.8331, 0.0115], ["N", 0.9995, 0.3363, 0.0117], ["Ga", 0.1656, 0.6672, 0.0483], ["Ga", 0.3333, 0.0004, 0.0491], ["Ga", 0.1668, 0.1674, 0.0491], ["Ga", 0.333, 0.4988, 0.0492], ["Ga", 0.5004, 0.8329, 0.0489], ["Ga", 0.5015, 0.334, 0.0485], ["Ga", 0.6668, 0.6663, 0.0491], ["Ga", 0.8335, 0.0003, 0.049], ["Ga", 0.6675, 0.1676, 0.0493], ["Ga", 0.8334, 0.4995, 0.0483], ["Ga", 0.9996, 0.8332, 0.0485], ["Ga", 0.9999, 0.3341, 0.0485], ["N", 0.0, 0.5, 0.061], ["N", 0.1667, 0.8333, 0.061], ["N", 0.0, 0.0, 0.061], ["N", 0.1667, 0.3333, 0.061], ["N", 0.3333, 0.6667, 0.061], ["N", 0.3333, 0.1667, 0.061], ["N", 0.5, 0.5, 0.061], ["N", 0.6667, 0.8333, 0.061], ["N", 0.5, 0.0, 0.061], ["N", 0.6667, 0.3333, 0.061], ["N", 0.8333, 0.6667, 0.061], ["N", 0.8333, 0.1667, 0.061], ["Ga", 0.0, 0.5, 0.0978], ["Ga", 0.1667, 0.8333, 0.0978], ["Ga", 0.0, 0.0, 0.0978], ["Ga", 0.1667, 0.3333, 0.0978], ["Ga", 0.3333, 0.6667, 0.0978], ["Ga", 0.3333, 0.1667, 0.0978], ["Ga", 0.5, 0.5, 0.0978], ["Ga", 0.6667, 0.8333, 0.0978], ["Ga", 0.5, 0.0, 0.0978], ["Ga", 0.6667, 0.3333, 0.0978], ["Ga", 0.8333, 0.6667, 0.0978], ["Ga", 0.8333, 0.1667, 0.0978], ["N", 0.1667, 0.6667, 0.1099], ["N", 0.3333, 1.0, 0.1099], ["N", 0.1667, 0.1667, 0.1099], ["N", 0.3333, 0.5, 0.1099], ["N", 0.5, 0.8333, 0.1099], ["N", 0.5, 0.3333, 0.1099], ["N", 0.6667, 0.6667, 0.1099], ["N", 0.8333, 1.0, 0.1099], ["N", 0.6667, 0.1667, 0.1099], ["N", 0.8333, 0.5, 0.1099], ["N", 0.0, 0.8333, 0.1099], ["N", 1.0, 0.3333, 0.1099], ["Ga", 0.1667, 0.6667, 0.1468], ["Ga", 0.3333, 1.0, 0.1468], ["Ga", 0.1667, 0.1667, 0.1468], ["Ga", 0.3333, 0.5, 0.1468], ["Ga", 0.5, 0.8333, 0.1468], ["Ga", 0.5, 0.3333, 0.1468], ["Ga", 0.6667, 0.6667, 0.1468], ["Ga", 0.8333, 1.0, 0.1468], ["Ga", 0.6667, 0.1667, 0.1468], ["Ga", 0.8333, 0.5, 0.1468], ["Ga", 0.0, 0.8333, 0.1468], ["Ga", 1.0, 0.3333, 0.1468], ["N", 0.0, 0.5, 0.1588], ["N", 0.1667, 0.8333, 0.1588], ["N", 0.0, 0.0, 0.1588], ["N", 0.1667, 0.3333, 0.1588], ["N", 0.3333, 0.6667, 0.1588], ["N", 0.3333, 0.1667, 0.1588], ["N", 0.5, 0.5, 0.1588], ["N", 0.6667, 0.8333, 0.1588], ["N", 0.5, 0.0, 0.1588], ["N", 0.6667, 0.3333, 0.1588], ["N", 0.8333, 0.6667, 0.1588], ["N", 0.8333, 0.1667, 0.1588], ["Ga", 0.0, 0.5, 0.1957], ["Ga", 0.1667, 0.8333, 0.1957], ["Ga", 0.0, 0.0, 0.1957], ["Ga", 0.1667, 0.3333, 0.1957], ["Ga", 0.3333, 0.6667, 0.1957], ["Ga", 0.3333, 0.1667, 0.1957], ["Ga", 0.5, 0.5, 0.1957], ["Ga", 0.6667, 0.8333, 0.1957], ["Ga", 0.5, 0.0, 0.1957], ["Ga", 0.6667, 0.3333, 0.1957], ["Ga", 0.8333, 0.6667, 0.1957], ["Ga", 0.8333, 0.1667, 0.1957], ["N", 0.1667, 0.6667, 0.2077], ["N", 0.3333, 1.0, 0.2077], ["N", 0.1667, 0.1667, 0.2077], ["N", 0.3333, 0.5, 0.2077], ["N", 0.5, 0.8333, 0.2077], ["N", 0.5, 0.3333, 0.2077], ["N", 0.6667, 0.6667, 0.2077], ["N", 0.8333, 1.0, 0.2077], ["N", 0.6667, 0.1667, 0.2077], ["N", 0.8333, 0.5, 0.2077], ["N", 0.0, 0.8333, 0.2077], ["N", 1.0, 0.3333, 0.2077], ["H", 0.3333, 1.0, 0.227], ["H", 0.1667, 0.1667, 0.227], ["H", 0.3333, 0.5, 0.227], ["H", 0.5, 0.8333, 0.227], ["H", 0.6667, 0.6667, 0.227], ["H", 0.6667, 0.1667, 0.227], ["H", 0.8333, 0.5, 0.227], ["H", 0.0, 0.8333, 0.227], ["H", 1.0, 0.3333, 0.227], ["Nb", 0.1635, 0.5082, 0.9458], ["Si", 0.2239, 0.5267, 0.8859], ["O", 0.8585, 0.0139, 0.9234], ["Nb", 0.5508, 0.633, 0.589], ["O", 0.1413, 0.6132, 0.8844], ["O", 0.2632, 0.5207, 0.9156], ["O", 0.0996, 0.1353, 0.7331], ["O", 0.3898, 0.0845, 0.9258], ["O", 0.0331, 0.9948, 0.5597], ["O", 0.1489, 0.8265, 0.5639], ["O", 0.0532, 0.3799, 0.6041], ["O", 0.9175, 0.5303, 0.6133], ["O", 0.1307, 0.5094, 0.6529], ["O", 0.508, 0.4851, 0.5623], ["O", 0.5945, 0.6887, 0.7786], ["O", 0.5668, 0.6431, 0.8275], ["Nb", 0.0075, 0.1593, 0.9419], ["O", 0.6273, 0.7722, 0.5644], ["O", 0.3292, 0.1859, 0.7], ["O", 0.8973, 0.1647, 0.694], ["Nb", 0.7245, 0.9116, 0.8983], ["O", 0.5905, 0.4701, 0.8664], ["O", 0.2574, 0.061, 0.8331], ["O", 0.3232, 0.3507, 0.8355], ["Si", 0.6695, 0.146, 0.9551], ["O", 0.625, 0.3133, 0.8269], ["O", 0.7863, 0.2487, 0.6123], ["O", 0.148, 0.1515, 0.7919], ["O", 0.8438, 0.382, 0.8644], ["O", 0.8067, 0.6354, 0.965], ["Nb", 0.6572, 0.3428, 0.8581], ["O", 0.3228, 0.4149, 0.6375], ["Nb", 0.1358, 0.7546, 0.9073], ["O", 0.7212, 0.9174, 0.6617], ["Nb", 0.0144, 0.1121, 0.7655], ["O", 0.0073, 0.3185, 0.9242], ["O", 0.3006, 0.6139, 0.9679], ["O", 0.8582, 0.8041, 0.8235], ["O", 0.6606, 0.4961, 0.9281], ["O", 0.5803, 0.4817, 0.6054], ["Nb", 0.5137, 0.3172, 0.581], ["O", 0.6431, 0.1085, 0.9257], ["O", 0.53, 0.2142, 0.6066], ["O", 0.3284, 0.191, 0.9672], ["O", 0.7919, 0.8717, 0.8688], ["O", 0.4197, 0.726, 0.6545], ["O", 0.5746, 0.0443, 0.6469], ["Nb", 0.7269, 0.8073, 0.7974], ["O", 0.1749, 0.6815, 0.5995], ["O", 0.8503, 0.642, 0.5632], ["O", 0.6921, 0.8089, 0.9669], ["O", 0.9393, 0.635, 0.9164], ["O", 0.6527, 0.7403, 0.9161], ["O", 0.5004, 0.5251, 0.9657], ["Si", 0.8497, 0.9248, 0.8401], ["O", 0.4658, 0.8619, 0.608], ["O", 0.8604, 0.932, 0.7733], ["Nb", 0.3176, 0.5107, 0.6628], ["O", 0.4624, 0.9866, 0.5619], ["Nb", 0.9016, 0.082, 0.667], ["O", 0.5321, 0.0246, 0.9685], ["O", 0.2772, 0.9835, 0.6014], ["O", 0.8114, 0.3472, 0.6564], ["O", 0.0005, 0.0681, 0.8423], ["O", 0.1959, 0.7009, 0.9338], ["O", 0.0216, 0.5251, 0.5629], ["O", 0.5097, 0.5626, 0.6715], ["O", 0.8638, 0.1553, 0.5658], ["O", 0.0207, 0.0398, 0.9666], ["O", 0.3136, 0.8921, 0.8909], ["O", 0.1811, 0.39, 0.5596], ["O", 0.7535, 0.9881, 0.6116], ["Nb", 0.6414, 0.2253, 0.6364], ["O", 0.2309, 0.3807, 0.6896], ["Nb", 0.1825, 0.1596, 0.8268], ["O", 0.6538, 0.3319, 0.5614], ["O", 0.0607, 0.0648, 0.6745], ["Nb", 0.9185, 0.3096, 0.8892], ["Nb", 0.1847, 0.5191, 0.5816], ["O", 0.8158, 0.1527, 0.9653], ["Nb", 0.9669, 0.4147, 0.6355], ["O", 0.5694, 0.3363, 0.65], ["Nb", 0.338, 0.8666, 0.5858], ["Nb", 0.1796, 0.1939, 0.7003], ["Nb", 0.2261, 0.0469, 0.944], ["Nb", 0.5715, 0.8612, 0.6383], ["O", 0.542, 0.1713, 0.8761], ["O", 0.9523, 0.2174, 0.6408], ["O", 0.0507, 0.1055, 0.6045], ["Nb", 0.1136, 0.993, 0.5896], ["O", 0.9908, 0.8176, 0.6028], ["O", 0.7764, 0.6228, 0.651], ["O", 0.3664, 0.568, 0.5956], ["O", 0.5597, 0.9094, 0.8929], ["O", 0.1034, 0.3706, 0.8765], ["O", 0.8128, 0.3634, 0.9137], ["Nb", 0.6534, 0.6514, 0.9479], ["Nb", 0.9851, 0.6561, 0.5863], ["O", 0.7341, 0.9409, 0.8229], ["O", 0.6942, 0.3055, 0.9636], ["Nb", 0.4666, 0.5162, 0.8496], ["O", 0.1182, 0.9088, 0.917], ["O", 0.3141, 0.6978, 0.5611], ["Nb", 0.485, 0.0366, 0.9013], ["O", 0.9933, 0.5026, 0.9618], ["O", 0.3668, 0.5805, 0.8699], ["O", 0.1316, 0.3359, 0.9654], ["O", 0.6063, 0.7076, 0.6226], ["O", 0.1834, 0.9006, 0.9665], ["Nb", 0.8925, 0.1501, 0.6005], ["O", 0.1567, 0.1661, 0.9262], ["Nb", 0.6023, 0.525, 0.645], ["O", 0.96, 0.2307, 0.7684], ["O", 0.8219, 0.1274, 0.8837], ["O", 0.3402, 0.1904, 0.5648], ["Nb", 0.8162, 0.488, 0.9369]]}, "definitions": "The barrier for holes is the channel's valence edge less the insulator's, and that for electrons is the insulator's conduction edge less the channel's. By our own rule, the glass's valence edge passes over one filled level for every 20 anions, which in oxides usually puts it 0.2 to 0.7 eV under the highest, and with nitrogen can put it further. Its conduction edge passes over up to as many empty levels that are spread over fewer than ten atoms.", "run_times": ["r²SCAN and HSE06 on the channel's crystal (4 atoms): 11 s on 16 vCPUs (Intel Xeon).", "melt, quench and vibrations of the glass with PET-MAD, 6 runs (100 atoms): 766 to 1,734 s each on 4 vCPUs (AMD EPYC, Intel Xeon).", "r²SCAN relaxation of the glass in the DFT code, 6 runs (100 atoms): 225 to 1,044 s each on 16 vCPUs (AMD EPYC, Intel Xeon).", "levels of the glass in the DFT code, once with HSE06 and twice with dielectric-dependent PBE0, 6 runs (100 atoms): 267 to 774 s each on 16 vCPUs (AMD EPYC, Intel Xeon).", "melt and quench of the insulator on the channel with PET-MAD, 10 runs (284 atoms): 726 to 4,429 s each on 16 vCPUs (AMD EPYC, Intel Xeon).", "r²SCAN relaxation of the stack in the DFT code, 10 runs (374 atoms): 495 to 721 s each on 16 vCPUs (AMD EPYC)."]}